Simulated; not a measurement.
{"formula": "Tl3TaSe4", "space_group": "I-43m", "property": "electric field gradients and quadrupole couplings", "method": {"name": "r²SCAN+rVV10", "program": "dft", "known_error": "In our tests on 74 crystals, 83 quadrupole couplings of various elements lay typically 10% from the measured ones, and within 25% four times in five, though small ones can be far off."}, "notes": ["The gradients are for atoms at rest. Vzz is the tensor's principal value of largest size.", "Spin–orbit coupling is left out, which can move the gradients at and beside Tl and Ta. In our tests it moved some heavy elements' by next to nothing, and Bi's in Bi₂Se₃ by over half.", "We haven't compared a gradient at Tl with measurement, so the known error doesn't cover it.", "The remaining notes are on the crystal's structure and ground state.", "The gap in r²SCAN+rVV10 is typically 20 to 30% too narrow, by our tests.", "With spin–orbit coupling a gap in r²SCAN+rVV10 is usually too narrow, so it needn't be nearer the real one than the gap without."], "values": {"sites": {"Tl": {"Vzz_1e21_V_per_m2": -12.8, "asymmetry": 0.0}, "Ta": {"Vzz_1e21_V_per_m2": 0.0}, "Se": {"Vzz_1e21_V_per_m2": -5.44, "asymmetry": 0.0, "Vzz_axis": "along ⟨111⟩ (towards a neighbouring Ta)"}}}, "structure": {"cell": {"a": 7.873}, "sites": [["Tl", "6b", 0, 0.5, 0.5], ["Ta", "2a", 0, 0, 0], ["Se", "8c", 0.176, 0.176, 0.176]], "relaxed_in": "r²SCAN+rVV10", "starting_structure": "a calculated one from the Materials Project"}, "ground_state": {"method": "r²SCAN+rVV10", "program": "dft", "energy_above_hull_meV_per_atom": 0, "magnetic_order": "none"}, "notes_on_the_results": {"notes": ["Among the atoms of Se, Vzz lies along 4 different directions.", "By Löwdin's projections, Se's p orbital along the axis of Vzz holds 1.48 electrons, and the two across it 1.49 each on average. These counts move charge from anions to cations, so they compare only between sites with like neighbours, and to about 0.03 electron. In our tests an imbalance of under 0.2 electron followed the gradient poorly."]}, "run_times": {"this_property": ["r²SCAN+rVV10 single point with electric field gradients (8 atoms, 6×6×6 k-mesh): 16 s on 4 vCPUs (AMD EPYC).", "r²SCAN+rVV10 single point (8 atoms, 6×6×6 k-mesh): 15 s on 4 vCPUs (AMD EPYC).", "Together these used 2.1 vCPU-minutes."]}}